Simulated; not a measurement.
{"fragment": "Ti(N(CH3)2)2", "formula": "TiC4H12N2", "face": "TiN(100)", "about": "Part of a network of reactions for the thermal atomic layer deposition of TiN on itself. The slab was cut from the crystal at rev-vdW-DF2's lattice (a = 4.230 Å), and is 6.4 Å thick, with its lowest 50% of atoms held and N and Ti outermost. In rev-vdW-DF2 it had the lowest surface energy of 6 endings with the film's own formula, of 6 low-index faces that aren't polar, each in its smallest cell. In rev-vdW-DF2's tests of this slab with Cl, CO and an adatom, a finer k-mesh than the energies' moved an energy of adsorption by up to 0.03 eV (1.4%), a wider cell (where the site was the same) by 0.010 eV (0.5%), and more held layers by 0.12 eV (6.2%), where the percentages are of those energies' mean size. Its low work function can bring the program's warning of density in the vacuum, but 7.5 Å more vacuum moved the energies of NH₃, NH₂ and Br by under 0.001 eV (0.1% of their binding). Vibrations are taken on a rigid slab, so by the reduced mass the stretch of a bond to one of its N, other than H's, can be a quarter or more too low.", "method": "Plane-wave PAW DFT. rev-vdW-DF2 made the structures and vibrations, from starts that learned potentials proposed, and r²SCAN+rVV10, optB88-vdW and RPBE are single points on those structures. optB88-vdW is close kin to rev-vdW-DF2, so their agreement shows little, and RPBE has no dispersion, so it binds large fragments too weakly. A star marks what is adsorbed. Each fragment is alone in its cell on a clean face, where a film that grows is crowded and rough. Energies are electronic, with no zero-point energy unless they say so. The slab is Ti48N48, with its lowest 48 atoms held, in a cell of 1.07 nm² by 25 Å, with a dipole correction. Its k-mesh is 2×2 shifted for structures and 3×3 for energies, which are extrapolated from a Gaussian smearing of 0.2 eV. Each energy had a search for lower electronic states. rev-vdW-DF2's also tested for a magnet, and the other methods have spin only where it found one. Free molecules and solids were relaxed in rev-vdW-DF2 too, in cells and meshes of their own, and each method has one cutoff for them and the slab. Atoms count as bonded within 1.22 times the sum of their covalent radii plus 0.1 Å, and hollows of different stacking aren't told apart. Wavenumbers are with the slab held still, so by the reduced mass the stretch of a bond to one of its atoms is too low, by up to about half where that atom is much the lighter.", "search": "The learned potential PET-MAD relaxed 112 starts, which were made by docking it at random sites. It then tried 96 changes to the lowest. Another learned potential relaxed 144 more starts. DFT relaxed 2 of the proposed structures.", "known_errors": ["Against 9 binding energies of H, O and small molecules on Ru, Rh and Ir, derived from measurements, the mean absolute error was 0.33 eV (29% of the mean size) in rev-vdW-DF2, 0.49 (43%) in r²SCAN+rVV10, 0.33 (29%) in optB88-vdW and 0.29 (25%) in RPBE. In rev-vdW-DF2, all of them were too strong. RPBE's error is mostly that of NH₃ and two alkanes, which it binds too weakly or not at all. In rev-vdW-DF2, 7 differences between them of over 0.2 eV (0.61 on average) were 25% off, and 100% had the right sign. So rev-vdW-DF2 missed our pass mark (0.2 eV and 25%, with differences under 50% off and 85% right in sign). Trends between faces are barely tested. No measured case had a halogen, a precursor or a large ligand, or was on Mo or a compound.", "In all 26 whole reactions that were checked against tabulated enthalpies (of metal halides, carbonyls and RuO₄), all four methods put the way from the gaseous precursor to the film too far uphill, by a mean 1.6 to 1.9 eV a molecule (47% to 57% of the mean size). Their spread doesn't show this error, and how it's shared among the steps is unknown.", "A random 75 early fragments were searched again, about three times as hard and from another seed. In rev-vdW-DF2 that found a state over 0.1 eV lower (3% of a mean formation energy) in 6 of them, by at most 0.8 eV. The larger ones among them had had about 50 to 65 starts on PET-MAD, where later ones have 112."], "formation_energy_eV": {"reaction": "Ti(solid) + 4 CH4(g) + 2 NH3(g) → Ti(N(CH3)2)2* + 5 H2(g)", "rev-vdW-DF2": 1.76, "r²SCAN+rVV10": 1.9, "optB88-vdW": 1.4, "RPBE": 4.29, "range": "2.89 eV, 124% of their mean size (0.50 eV without RPBE)", "signs": "agree"}, "in_rev-vdW-DF2": {"bonded": "Ti to 1 N and 4 Ti; N to 1 Ti (×2)", "bonds_to_the_slab_Å": {"Ti1–N(s)": [1.88], "Ti1–Ti(s)": [2.9, 2.9, 2.94, 2.94], "N6–Ti(s)": [2.33], "N15–Ti(s)": [2.33]}, "own_bonds_Å": {"Ti1–N6": 2.07, "C2–N6": 1.47, "N6–C7": 1.47, "Ti1–N15": 2.07, "C11–N15": 1.47, "N15–C16": 1.47}, "bader_charge_e": -0.08, "bader_charges_e": {"Ti1": 1.24, "C2": 0.31, "N6": -1.18, "C7": 0.31, "C11": 0.31, "N15": -1.18, "C16": 0.31}, "work_function_eV": {"clean": 3.17, "with_it": 2.92}, "d_band_centre_of_the_bonded_atoms_when_clean_eV": 0.79, "largest_move_of_a_slab_atom_Å": 0.15, "wavenumbers_cm-1": "80 86 87 97 106 110 130 176 212 224 230 239 257 271 271 296 370 376 393 494 513 898 906 1024 1024 1060 1060 1098 1102 1110 1110 1202 1203 1367 1368 1391 1391 1411 1412 1424 1425 1437 1437 1449 1451 2808 2811 2813 2816 2880 2883 2885 2886 3000 3002 3005 3006", "structure_Å": "Ti1 0.00 0.00 1.86; C2 0.65 2.81 2.90; H3 1.64 2.52 2.52; H4 0.49 3.88 2.68; H5 0.65 2.70 4.01; N6 -0.40 1.98 2.29; C7 -1.68 2.34 2.91; H8 -2.49 1.70 2.52; H9 -1.64 2.24 4.01; H10 -1.94 3.40 2.69; C11 -0.65 -2.81 2.90; H12 -0.49 -3.88 2.68; H13 -0.65 -2.70 4.01; H14 -1.64 -2.52 2.52; N15 0.40 -1.98 2.29; C16 1.68 -2.34 2.91; H17 2.49 -1.70 2.52; H18 1.64 -2.24 4.01; H19 1.94 -3.40 2.69; Ti(s) -2.16 -0.44 -0.09; Ti(s) -0.43 2.15 -0.03; Ti(s) 2.16 0.44 -0.09; Ti(s) 0.43 -2.15 -0.03; N(s) 0.00 0.00 -0.02"}, "run_times": ["a search for a fragment's poses with the learned potential PET-MAD (115 atoms): 856 s on 16 vCPUs (AMD EPYC).", "relaxations with a learned potential, and not DFT (115 atoms): 38 s on one shared H100.", "rev-vdW-DF2 relaxation of a slab, 3 runs (96 to 115 atoms): 72 to 398 s each on 16 vCPUs (AMD EPYC, Intel Xeon).", "rev-vdW-DF2 single point on a slab, with a search for lower electronic states, 3 runs (96 to 115 atoms): 53 to 349 s each on 16 vCPUs (AMD EPYC, Intel Xeon).", "r²SCAN+rVV10 single point on a slab, with a search for lower electronic states, 2 runs (96 to 115 atoms): 141 to 446 s each on 16 vCPUs (AMD EPYC).", "optB88-vdW single point on a slab, with a search for lower electronic states, 2 runs (96 to 115 atoms): 53 to 96 s each on 16 vCPUs (AMD EPYC, Intel Xeon).", "RPBE single point on a slab, with a search for lower electronic states, 2 runs (96 to 115 atoms): 67 to 125 s each on 16 vCPUs (Intel Xeon).", "rev-vdW-DF2 force constants of an adsorbate by finite differences in the DFT code, 4 runs (115 atoms): 346 to 1,599 s each on 16 vCPUs (AMD EPYC, Intel Xeon)."]}